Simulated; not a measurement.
{"formula": "ZrTa2N", "space_group": "P4/nmm", "property": "surface energy and work function", "of": {"face": "(1 0 1)", "termination": "Zr, with Ta at 0.08 Å beneath it as cut"}, "method": {"name": "r²SCAN on a slab", "program": "dft", "known_error": "In our r²SCAN tests, work functions were 0.2 eV too low on average and up to 0.7 (37 faces of 16 crystals), and five elements' mean surface energies within 21% of measurement; compounds' are untested."}, "notes": ["The surface stress is rough: in our test on one face of a metal, it went from 0.8 to 1.9 N/m with the mesh and the thickness.", "The cut breaks 25.9 Ta–Ta (2.81 to 3.32 Å), 15.5 Zr–Ta (3.15 to 3.65 Å), 10.3 Zr–N (2.35 Å) and 10.3 Zr–Zr (3.23 to 3.32 Å) bonds per nm², for the two new faces together.", "The slab is bare and stoichiometric. A learned potential (PET-OMat) chose its cut and starting positions, from which r²SCAN relaxed it. A reconstruction may have been missed, and no other thickness was tried.", "The values leave out spin–orbit coupling."], "values": {"surface_energy_J_per_m2": 2.65, "work_function_eV": 3.76, "tensile_surface_stress_averaged_over_directions_N_per_m": 3.2, "outer_atoms_move_out_from_slab_middle_A": {"Zr": -0.25}}, "structure": {"origin_choice": 2, "cell": {"a": 3.323, "c": 11.156}, "sites": [["Zr", "2c", 0.25, 0.25, 0.0991], ["Ta", "2c", 0.25, 0.25, 0.4263], ["Ta", "2c", 0.25, 0.25, 0.7122], ["N", "2c", 0.25, 0.25, 0.8998]], "relaxed_in": "r²SCAN", "starting_structure": "a calculated one from the Alexandria database", "slab": {"atoms": 32, "thickness_A": 12.7, "surface_cell": {"a": 3.32, "b": 11.64, "gamma": 90.0}}}, "ground_state": {"method": "r²SCAN", "program": "dft", "energy_above_hull_meV_per_atom": 36, "magnetic_order": "none"}, "run_times": {"this_property": ["The learned potential PET-OMat, first guess at the structure, which DFT may not use (8 atoms): 7 s on 4 vCPUs (Intel Xeon).", "The learned potential PET-OMat, screening and relaxations of candidate slabs, 3 runs (at most 112 atoms): from 23 s (1 face) to 2.5 min (13 faces) on 16 vCPUs, summing to 3.6 min.", "r²SCAN relaxation in a fixed cell (8 atoms, 121 k-points, cell with vacuum, 5 steps): 10 s on 4 vCPUs (Intel Xeon 6975P-C).", "r²SCAN single point, 2 runs (8 atoms): 10 s (289 k-points, cell with vacuum) and 21 s (1,734 k-points) on 4 vCPUs.", "r²SCAN relaxation in a fixed cell, 2 runs (32 atoms, 44 k-points, cell with vacuum, 7 steps): 42 to 57 s each on 16 vCPUs (AMD EPYC).", "r²SCAN single point, 2 runs (32 atoms, 85 k-points, cell with vacuum): 34 to 44 s each on 16 vCPUs (AMD EPYC).", "r²SCAN single point, 2 runs (8 atoms): 35 s (1,700 k-points) and 48 s (1,785 k-points) on 4 vCPUs (AMD EPYC).", "Together these used 1.9 vCPU-hours.", "These runs were for 3 cuts of its faces together."]}}